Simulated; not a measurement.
{"case": "Cl as an interstitial at the interface of Al₀.₅Ga₀.₅As on GaAs(001)", "method": "The results below are calculated by density functional theory, and not measured. Each follows the name of its functional. The learned potential PET-MAD relaxed 145 starting structures. From its lowest, the roomiest holes, forms found in other regions and displacements of the best, r²SCAN in our DFT code (PAW, 500 eV, Gaussian smearing of 0.1 eV) relaxed 46 to 0.02 eV/Å on a shifted 3×3 k-mesh, and gave the listed sites' values on 7×7. The cell keeps the clean superlattice's size. HSE06, also in our DFT code, ran on the whole cell at r²SCAN's structures. Its value is its difference from r²SCAN on 2×2, added to r²SCAN's. Taking that on 2×2 with another shift instead moves the energies and shifts that are given by up to 0.06 eV. Band edges are the bulk crystal's in the same functional, placed in the cell by the potential at its atoms. A site has spin only where a moment is given, but HSE06 also allows it on the others that have no wide gap. Nothing has spin–orbit coupling.", "check_against_measurements": "Eight partition energies, of B, P and As between Si or Ge and SiGe and of Be and Zn at junctions on GaAs and InP, were compared with values worked out from measured concentrations, after scaling to the measured alloy where that differed. r²SCAN had the preferred side right in all eight and missed them by 0.05 eV (root mean square), and HSE06 by 0.07 eV, against 0.12 eV for guessing no preference. Arsenic was tested only against Ge, and the values on Si are means over two ordered alloys, of which that with 25% Ge gave P no preference. No measurement tested the segregation energies to the interface itself, the shifts, the offsets, any interstitial, any other dopant or host, or any other sort of junction.", "numerical_checks": "In 13 cases at such junctions, r²SCAN single points in VASP came within 0.02 eV of our DFT code's for one segregation energy each and any shift, and a finer k-mesh moved those by up to 0.02 eV. A longer search found no lower site for that energy. In eight more, with Li, Na, Cu, Br, Tl, Pb, Sc and Cd, r²SCAN in VASP came within 0.03 eV.", "limits": "This is one ordered interface at 0 K, with one dopant atom in each cell. It has no steps, dislocations, vacancies, clusters or second phases, which can dominate a real sample, and nothing tests whether so much of the dopant would dissolve.", "interface": "Calculated figures here are r²SCAN's, unless another method is named. The cell is a coherent (001) superlattice of 28 Å of GaAs and 28 Å of Al₀.₅Ga₀.₅As, in the zinc-blende structure, at r²SCAN's lattice constant of GaAs (a = 5.667 Å). The Al₀.₅Ga₀.₅As is compressed by 0.1% in the plane. The Al₀.₅Ga₀.₅As is an ordered stand-in for the random alloy, in which every As has two Al and two Ga neighbours. Its cations have the CuAu order, along an axis in the interface's plane. The two crystals share a plane of As at each interface, which is counted with the crystal below it. The atoms and the period were relaxed in r²SCAN from the ideal lattice's sites. No intermixed or stepped interface was tried, and there are no dislocations.", "definitions": "The segregation energy is that of the cell with Cl on the lowest site found at the interface, less that with it on the lowest found in one side's interior, both as an interstitial. It is negative where the dopant prefers the interface, which reaches from about 3.5 Å under the boundary to 3.6 Å over it. The boundary is the height at which GaAs, below, meets Al₀.₅Ga₀.₅As. The energies in sites count from that lowest site at the interface. Every cell is neutral and has one dopant, so in an interior too the dopants form a sheet. Its carriers can pass to the other side, 1 to 2 nm away, so that reference isn't a bulk crystal's at a set Fermi level. The shift is the rise that the dopant gives to the bands of Al₀.₅Ga₀.₅As against those of GaAs, from the electrostatic potential at each side's deep atoms, followed along its slope to the boundary. Only one of the cell's two interfaces is doped. An offset is the edge of Al₀.₅Ga₀.₅As less that of GaAs. It wasn't tried in place of Ga, As or Al, where it may lie lower.", "warnings": ["There is no value at a lower density, so how far the results are from a lone dopant's is untested.", "Some of these results are doubtful; see the notes after them."], "dopant_density_in_1e14_per_cm2": 1.56, "segregation_energy_eV": {"from the interior of GaAs": {"r2SCAN": null, "HSE06": null}, "from the interior of Al₀.₅Ga₀.₅As": {"r2SCAN": -0.03, "HSE06": -0.03}}, "band_offset_shift_eV": {"r2SCAN": 0.06, "HSE06": 0.06}, "lowest_site_at_the_interface": {"relaxed_in": "r2SCAN", "place": "the interface", "sort": "as an interstitial", "height_over_the_boundary_A": 1.6, "neighbours": "1 Al at 2.12 Å", "largest_move_of_another_atom_A": 1.0, "moment_muB": {"r2SCAN": 1.0}}, "partition_energy_eV": {"inside Al₀.₅Ga₀.₅As less inside GaAs": {"r2SCAN": null, "HSE06": null}}, "band_offsets_eV": {"r2SCAN": {"clean": {"valence": -0.25, "conduction": 0.26}, "doped": {"valence": -0.19, "conduction": 0.32}}, "HSE06": {"clean": {"valence": -0.25, "conduction": 0.24}, "doped": {"valence": -0.19, "conduction": 0.3}}}, "sites": [{"relaxed_in": "r2SCAN", "place": "the interior of GaAs", "sort": "as an interstitial", "height_over_the_boundary_A": -15.7, "neighbours": "1 Ga at 2.20 Å", "largest_move_of_another_atom_A": 1.0, "moment_muB": {"r2SCAN": 1.0}, "counts_as_the_interface": false, "energy_eV": {"r2SCAN": 0.25, "HSE06": 0.27}}, {"relaxed_in": "r2SCAN", "place": "the interface", "sort": "as an interstitial", "height_over_the_boundary_A": -1.6, "neighbours": "1 Ga at 2.20 Å", "largest_move_of_another_atom_A": 1.0, "moment_muB": {"r2SCAN": 1.0}, "counts_as_the_interface": true, "energy_eV": {"r2SCAN": 0.28}, "band_offset_shift_eV": {"r2SCAN": 0.03}}, {"relaxed_in": "r2SCAN", "place": "the interface", "sort": "as an interstitial", "height_over_the_boundary_A": -1.6, "neighbours": "1 Ga at 2.20 Å", "largest_move_of_another_atom_A": 1.0, "moment_muB": {"r2SCAN": 1.0}, "counts_as_the_interface": true, "energy_eV": {"r2SCAN": 0.23}, "band_offset_shift_eV": {"r2SCAN": 0.06}}, {"relaxed_in": "r2SCAN", "place": "the interface", "sort": "as an interstitial", "height_over_the_boundary_A": 1.6, "neighbours": "1 Al at 2.12 Å", "largest_move_of_another_atom_A": 1.0, "moment_muB": {"r2SCAN": 1.0}, "counts_as_the_interface": true, "energy_eV": {"r2SCAN": 0.0, "HSE06": 0.0}, "band_offset_shift_eV": {"r2SCAN": 0.06, "HSE06": 0.06}}, {"relaxed_in": "r2SCAN", "place": "the interface", "sort": "as an interstitial", "height_over_the_boundary_A": 1.6, "neighbours": "1 Al at 2.12 Å", "largest_move_of_another_atom_A": 1.0, "moment_muB": {"r2SCAN": 1.0}, "counts_as_the_interface": true, "energy_eV": {"r2SCAN": 0.0, "HSE06": 0.0}, "band_offset_shift_eV": {"r2SCAN": 0.06, "HSE06": 0.06}}, {"relaxed_in": "r2SCAN", "place": "the interior of Al₀.₅Ga₀.₅As", "sort": "as an interstitial", "height_over_the_boundary_A": 12.6, "neighbours": "1 Ga at 2.26 Å and 1 Al at 2.44 Å", "largest_move_of_another_atom_A": 1.0, "moment_muB": {"r2SCAN": 1.0}, "counts_as_the_interface": false, "energy_eV": {"r2SCAN": 0.04}}, {"relaxed_in": "r2SCAN", "place": "the interior of Al₀.₅Ga₀.₅As", "sort": "as an interstitial", "height_over_the_boundary_A": 13.0, "neighbours": "1 Al at 2.12 Å", "largest_move_of_another_atom_A": 1.0, "moment_muB": {"r2SCAN": 1.0}, "counts_as_the_interface": false, "energy_eV": {"r2SCAN": 0.03, "HSE06": 0.03}}], "change_in_an_electrons_potential_energy": {"about": "In r²SCAN, with the dopant on that lowest site: the median over the other atoms in slices of 4 Å, against the deep atoms of GaAs.", "height_over_the_boundary_A": [-26, -22, -18, -14, -10, -6, -1, 2, 6, 10, 14, 18, 22, 26, 28], "eV": [0.01, 0.01, 0.0, 0.0, 0.0, -0.01, -0.06, -0.01, 0.02, 0.03, 0.02, 0.02, 0.02, 0.01, 0.01]}, "why_null": ["For r²SCAN's segregation energy from GaAs, HSE06's segregation energy from GaAs, r²SCAN's partition energy and HSE06's partition energy: the low forms of this sort in the interior of GaAs all bond across the cell, and the site that is left lies so far above them that it may not be a lone dopant's lowest."], "structures": {"about": "Cartesian positions in Å, both relaxed in r²SCAN. The doped one has the lowest site at the interface, and began from PET-MAD's relaxed structure. Atoms count from 1.", "cell": [[8.0147, 0.0, 0.0], [0.0, 8.0147, 0.0], [0.0, 0.0, 56.7324]], "boundary_z": 27.62, "clean": ["Ga 0.001 0.000 0.704", "Ga 4.008 4.008 0.704", "Ga 4.007 0.001 0.701", "Ga 0.001 4.008 0.701", "As 2.005 0.001 2.119", "As 6.013 4.009 2.119", "As 6.011 -0.002 2.119", "As 2.004 4.005 2.119", "Ga 2.004 2.003 3.536", "Ga 6.013 6.011 3.536", "Ga 2.005 6.011 3.534", "Ga 6.011 2.003 3.533", "As 4.008 2.004 4.951", "As 0.002 6.010 4.951", "As 4.009 6.010 4.951", "As 0.000 2.002 4.951", "Ga 0.001 -0.001 6.368", "Ga 4.008 4.007 6.368", "Ga 4.008 0.000 6.367", "Ga 0.001 4.006 6.367", "As 2.005 0.000 7.784", "As 6.012 4.008 7.785", "As 6.012 0.000 7.784", "As 2.005 4.006 7.784", "Ga 2.004 2.003 9.201", "Ga 6.012 6.011 9.202", "Ga 2.005 6.011 9.200", "Ga 6.010 2.004 9.200", "As 4.008 2.005 10.618", "As 0.001 6.011 10.617", "As 4.008 6.012 10.618", "As -0.001 2.004 10.617", "Ga -0.001 0.000 12.034", "Ga 4.007 4.008 12.035", "Ga 4.006 0.001 12.034", "Ga 0.000 4.008 12.034", "As 2.003 0.002 13.451", "As 6.010 4.010 13.451", "As 6.010 0.003 13.450", "As 2.003 4.009 13.451", "Ga 2.001 2.006 14.867", "Ga 6.009 6.014 14.867", "Ga 2.002 6.013 14.868", "Ga 6.008 2.006 14.867", "As 4.005 2.007 16.284", "As -0.002 6.013 16.284", "As 4.006 6.014 16.284", "As -0.003 2.006 16.284", "Ga -0.002 0.002 17.700", "Ga 4.005 4.010 17.701", "Ga 4.004 0.003 17.701", "Ga -0.003 4.010 17.700", "As 2.000 0.003 19.118", "As 6.008 4.011 19.118", "As 6.008 0.004 19.117", "As 2.000 4.010 19.117", "Ga 2.001 2.007 20.535", "Ga 6.008 6.015 20.534", "Ga 2.001 6.014 20.534", "Ga 6.008 2.007 20.534", "As 4.004 2.006 21.951", "As -0.003 6.013 21.950", "As 4.004 6.014 21.951", "As -0.003 2.007 21.951", "Ga -0.002 0.002 23.366", "Ga 4.005 4.010 23.366", "Ga 4.005 0.002 23.368", "Ga -0.003 4.010 23.368", "As 2.000 0.000 24.783", "As 6.007 4.008 24.783", "As 6.011 0.001 24.783", "As 2.003 4.008 24.783", "Ga 2.004 2.004 26.198", "Ga 6.011 6.012 26.198", "Ga 2.004 6.011 26.201", "Ga 6.012 2.004 26.201", "As 4.006 2.003 27.619", "As -0.002 6.011 27.619", "As 4.009 6.009 27.619", "As 0.003 2.003 27.619", "Al 0.002 -0.001 29.036", "Al 4.009 4.006 29.037", "Ga 4.009 -0.001 29.037", "Ga 0.001 4.007 29.036", "As 2.002 -0.002 30.456", "As 6.010 4.006 30.456", "As 6.015 -0.003 30.457", "As 2.007 4.004 30.457", "Al 2.006 2.000 31.876", "Al 6.012 6.009 31.876", "Ga 2.005 6.008 31.878", "Ga 6.013 2.002 31.878", "As 4.007 2.003 33.297", "As -0.002 6.010 33.297", "As 4.012 6.006 33.297", "As 0.006 1.998 33.297", "Al 0.002 -0.003 34.717", "Al 4.009 4.004 34.717", "Ga 4.010 -0.003 34.718", "Ga 0.001 4.005 34.717", "As 2.003 -0.001 36.137", "As 6.010 4.007 36.137", "As 6.016 -0.005 36.137", "As 2.008 4.002 36.137", "Al 2.005 2.001 37.557", "Al 6.012 6.008 37.557", "Ga 2.005 6.008 37.557", "Ga 6.012 2.001 37.558", "As 4.006 2.004 38.977", "As -0.002 6.011 38.977", "As 4.011 6.006 38.978", "As 0.004 1.999 38.977", "Al 0.000 -0.002 40.397", "Al 4.007 4.005 40.398", "Ga 4.007 -0.002 40.398", "Ga 0.000 4.005 40.397", "As 2.001 0.001 41.818", "As 6.008 4.009 41.818", "As 6.013 -0.004 41.818", "As 2.006 4.003 41.817", "Al 2.002 2.002 43.238", "Al 6.010 6.010 43.238", "Ga 2.002 6.010 43.238", "Ga 6.010 2.003 43.238", "As 4.003 2.006 44.658", "As -0.004 6.013 44.658", "As 4.008 6.008 44.658", "As 0.001 2.001 44.658", "Al -0.003 0.000 46.078", "Al 4.004 4.007 46.078", "Ga 4.004 0.000 46.078", "Ga -0.003 4.007 46.078", "As 1.998 0.004 47.498", "As 6.005 4.011 47.498", "As 6.011 -0.001 47.498", "As 2.003 4.006 47.498", "Al 2.001 2.005 48.918", "Al 6.008 6.012 48.918", "Ga 2.001 6.012 48.918", "Ga 6.008 2.005 48.918", "As 4.002 2.008 50.338", "As -0.005 6.015 50.338", "As 4.007 6.010 50.338", "As 0.000 2.002 50.338", "Al -0.002 0.001 51.759", "Al 4.005 4.009 51.759", "Ga 4.006 0.002 51.757", "Ga -0.002 4.008 51.757", "As 2.001 0.003 53.178", "As 6.008 4.012 53.178", "As 6.010 0.000 53.179", "As 2.003 4.006 53.179", "Al 2.003 2.005 54.598", "Al 6.010 6.013 54.598", "Ga 2.003 6.012 54.599", "Ga 6.010 2.006 54.599", "As 4.005 2.007 56.016", "As -0.002 6.013 56.016", "As 4.008 6.010 56.016", "As 0.000 2.003 56.016"], "doped": ["Ga -0.004 0.042 0.700", "Ga 4.003 4.049 0.700", "Ga 4.003 0.042 0.697", "Ga -0.004 4.049 0.697", "As 2.000 0.031 2.109", "As 6.008 4.039 2.110", "As 6.007 0.028 2.110", "As 1.999 4.035 2.110", "Ga 2.001 2.029 3.521", "Ga 6.009 6.037 3.521", "Ga 2.001 6.037 3.518", "Ga 6.009 2.030 3.518", "As 4.006 2.017 4.930", "As -0.002 6.025 4.931", "As 4.005 6.024 4.930", "As -0.003 2.017 4.931", "Ga -0.001 0.010 6.342", "Ga 4.006 4.017 6.340", "Ga 4.006 0.010 6.341", "Ga -0.001 4.017 6.341", "As 2.004 -0.003 7.752", "As 6.010 4.004 7.751", "As 6.010 -0.003 7.752", "As 2.004 4.004 7.751", "Ga 2.005 1.997 9.163", "Ga 6.011 6.004 9.162", "Ga 2.005 6.004 9.161", "Ga 6.011 1.997 9.163", "As 4.009 1.985 10.575", "As 0.001 5.991 10.570", "As 4.009 5.992 10.574", "As 0.001 1.985 10.573", "Ga 0.002 -0.025 11.980", "Ga 4.010 3.985 11.987", "Ga 4.010 -0.023 11.985", "Ga 0.002 3.985 11.983", "As 2.004 -0.037 13.393", "As 6.016 3.973 13.396", "As 6.016 -0.037 13.393", "As 2.005 3.973 13.396", "Ga 2.003 1.962 14.802", "Ga 6.017 5.974 14.808", "Ga 2.006 5.973 14.808", "Ga 6.020 1.963 14.802", "As 4.012 1.945 16.203", "As 0.004 5.963 16.224", "As 4.012 5.960 16.216", "As 0.005 1.953 16.221", "Ga 0.006 -0.051 17.639", "Ga 4.012 3.942 17.609", "Ga 4.013 -0.052 17.625", "Ga 0.006 3.953 17.633", "As 2.017 -0.061 19.045", "As 6.004 3.932 19.029", "As 6.010 -0.061 19.045", "As 2.022 3.933 19.030", "Ga 2.016 1.940 20.462", "Ga 5.996 5.931 20.433", "Ga 2.035 5.933 20.435", "Ga 6.012 1.940 20.462", "As 4.014 1.940 21.891", "As 0.008 5.879 21.794", "As 4.017 5.948 21.885", "As 0.007 1.909 21.864", "Ga 0.004 -0.160 23.190", "Ga 4.016 3.945 23.306", "Ga 4.016 -0.064 23.315", "Ga 0.011 3.922 23.265", "As 1.947 -0.100 24.655", "As 6.042 3.959 24.705", "As 6.080 -0.086 24.666", "As 1.995 3.953 24.707", "Ga 1.927 1.928 26.075", "Ga 6.050 5.954 26.139", "Ga 1.976 5.950 26.142", "Ga 6.150 1.952 26.092", "As 4.044 1.112 26.919", "As 0.002 6.082 27.596", "As 4.012 5.726 27.521", "As 0.036 2.079 27.666", "Al -0.002 0.057 29.068", "Al 3.993 4.496 29.557", "Ga 4.006 -0.292 28.980", "Ga 0.017 4.153 29.081", "As 1.997 0.085 30.484", "As 6.137 4.276 30.662", "As 5.993 0.100 30.464", "As 1.860 4.326 30.712", "Al 2.004 2.157 31.885", "Al 6.055 6.254 32.053", "Ga 1.871 6.284 32.102", "Ga 5.992 2.148 31.906", "As 3.989 2.159 33.336", "As -0.056 6.243 33.552", "As 3.979 6.191 33.385", "As -0.002 2.134 33.338", "Al -0.022 0.236 34.889", "Al 3.989 4.162 34.770", "Ga 3.994 0.178 34.800", "Ga -0.021 4.132 34.798", "As 2.006 0.181 36.246", "As 5.981 4.152 36.209", "As 5.973 0.184 36.255", "As 1.995 4.148 36.204", "Al 1.998 2.172 37.657", "Al 5.992 6.161 37.623", "Ga 1.989 6.159 37.623", "Ga 5.974 2.175 37.665", "As 3.983 2.162 39.084", "As -0.019 6.153 39.038", "As 3.993 6.147 39.045", "As -0.017 2.152 39.055", "Al -0.016 0.138 40.458", "Al 3.991 4.160 40.484", "Ga 3.991 0.133 40.467", "Ga -0.015 4.153 40.468", "As 1.983 0.127 41.879", "As 5.998 4.143 41.887", "As 6.000 0.123 41.878", "As 1.986 4.139 41.889", "Al 1.989 2.127 43.293", "Al 5.999 6.139 43.300", "Ga 1.986 6.139 43.301", "Ga 5.998 2.127 43.292", "As 3.992 2.117 44.706", "As -0.017 6.128 44.716", "As 3.996 6.123 44.710", "As -0.011 2.112 44.709", "Al -0.012 0.111 46.127", "Al 3.995 4.115 46.121", "Ga 3.995 0.110 46.124", "Ga -0.013 4.114 46.123", "As 1.991 0.099 47.539", "As 5.996 4.105 47.537", "As 6.001 0.095 47.539", "As 1.995 4.100 47.536", "Al 1.994 2.097 48.952", "Al 6.001 6.103 48.951", "Ga 1.994 6.103 48.950", "Ga 6.000 2.096 48.952", "As 3.995 2.086 50.367", "As -0.012 6.093 50.365", "As 4.000 6.087 50.365", "As -0.008 2.080 50.365", "Al -0.008 0.075 51.780", "Al 3.999 4.083 51.781", "Ga 3.999 0.075 51.777", "Ga -0.008 4.083 51.778", "As 1.995 0.064 53.193", "As 6.003 4.072 53.194", "As 6.004 0.060 53.193", "As 1.996 4.068 53.193", "Al 1.997 2.062 54.606", "Al 6.005 6.070 54.607", "Ga 1.997 6.070 54.607", "Ga 6.005 2.062 54.607", "As 4.001 2.051 56.018", "As -0.006 6.058 56.018", "As 4.002 6.055 56.018", "As -0.005 2.048 56.018", "Cl 3.817 2.412 29.218"]}, "notes_on_the_results": {"warnings": ["A form of the main sites' sort that r²SCAN puts up to 0.6 eV lower was set aside, in which an atom beside Cl bonds to one beside its copy in the next cell. Where such forms were tried in a wider cell of bulk-like Si, they didn't survive.", "The lowest site is interstitial or distorted, so its shift may be mostly its own dipole's, which a like site that points the other way would reverse."]}, "run_times": ["r²SCAN relaxation in our DFT code, 48 runs (160 to 161 atoms): 239 to 1,028 s each on 16 vCPUs (AMD EPYC, Intel Xeon).", "search of the dopant's sites with the learned potential PET-MAD (160 atoms): 282 s on 16 vCPUs (Intel Xeon).", "r²SCAN relaxation in our DFT code, 12 runs (161 atoms): 509 to 1,566 s each on 32 vCPUs (AMD EPYC).", "r²SCAN single point in our DFT code, 7 runs (161 atoms): 436 to 930 s each on 60 vCPUs (AMD EPYC, Intel Xeon).", "r²SCAN single point in our DFT code, 7 runs (160 to 161 atoms): 194 to 361 s each on 32 vCPUs (AMD EPYC).", "HSE06 single point in our DFT code, 2 runs (160 atoms): 181 to 202 s each on 32 vCPUs (AMD EPYC).", "HSE06 single point in our DFT code, 8 runs (161 atoms): 253 to 478 s each on 60 vCPUs (Intel Xeon).", "r²SCAN single point in our DFT code, 10 runs (160 to 161 atoms): 109 to 354 s each on 16 vCPUs (AMD EPYC).", "r²SCAN band edges of a bulk crystal in our DFT code, 4 runs (2 to 8 atoms): 2 to 16 s each on 16 vCPUs (AMD EPYC).", "HSE06 band edges of a bulk crystal in our DFT code, 2 runs (2 to 8 atoms): 8 to 33 s each on 16 vCPUs (AMD EPYC)."]}